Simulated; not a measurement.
{"title": "Ligand's removal by adsorbed hydrogen, on bare Ru(0001): first HCl dissociates at a bond to H; and in this step the two parts join again and leave", "sort": "ligand's removal by adsorbed hydrogen", "process": "Steps of this sort occur in the reducing step of a metal's deposition. These molecules and this surface are one of many combinations that were calculated for comparison, and need not be a working process.", "equation": "Cl* + H* → HCl", "notation": "A star marks what is bound to the surface.", "surface": "bare Ru(0001), carrying the product of HCl → Cl* + H*", "molecules": ["HCl, hydrogen chloride"], "series": [{"series": "on several surfaces: first HCl dissociates at a bond to H; and in this step the two parts join again and leave", "what_changes": "the surface", "here": "bare Ru(0001)"}, {"series": "on bare Ru(0001): first HL dissociates at a bond to H; and in this step the two parts join again and leave", "what_changes": "the ligand L", "here": "Cl"}], "method": {"slab": "The slab was cut from the bulk crystal, with 4 atomic layers. The lowest 2 are held at the bulk's places. The cell has r²SCAN+rVV10's own lattice constants. For this record DFT relaxed all but the 32 held atoms of the slab's 66 (Ru₆₄HCl), in a periodic cell of 10.79 by 10.79 Å at 120° (1.01 nm²) that is 22.5 Å high.", "dft": "Plane-wave PAW DFT in our DFT code, with a cutoff of 510 eV (around which the plane waves fade out), a 3×3 mesh of k-points shifted from Γ by 0.5 and 0.5 of a step, Gaussian smearing of 0.2 eV and a dipole correction. Each gas is one molecule in a box, at the same cutoff. Structures were converged on r²SCAN+rVV10's own forces, to 0.03 eV/Å unless a doubt says otherwise, by our optimiser, in which a learned potential only chooses the next point. Each energy is then a single point with a search for lower electronic states, magnetic ones included. The values in rev-vdW-DF2 and RPBE are such single points on r²SCAN+rVV10's structures, and not those methods' own minima or saddles. RPBE has no dispersion term, so can put a state that dispersion binds, as it does a large adsorbed molecule, far too high.", "search": "Paths were searched with the potential PET-MAD (PET-MAD-S 1.6, learned from r²SCAN without spin), with D3(BJ) added. From 1 choice of reacting atoms it relaxed 217 poses with the bonds half made, tried to climb from 2 of them to saddles, and drove the bonds from 20 other starts, and found 19 paths, repeats included. A second learned potential made 114 further searches for saddles. The path that is given began as the second potential's proposal. 6 of the lowest paths were then tried in DFT. The record gives one that runs downhill from the gas if there is one, and otherwise the lowest, preferring those without side reactions. Each saddle has a negative curvature in DFT, and was followed down on both sides. A lower path, or another reaction altogether, may exist.", "zero_point_terms": "They are harmonic, from the vibrations of 8 atoms at and around the reacting bonds, with all the others held. Each is for r²SCAN+rVV10's own states, and needn't suit a method whose value is between others.", "warnings": "The optimiser's points go through the program's interface for dynamics, which can warn of a trajectory's energy whenever the search jumps to an unrelated structure. A real change of electronic state at a given structure shows against its single point, and is then listed as a doubt."}, "known_errors": ["Too few measurements were found to check this sort of step. Against the barrier to H₂'s desorption from Cu(111), derived from experiments, r²SCAN+rVV10 was 0.10 eV too high (11% of its size). On the same structures the error was 0.01 eV (1%) in rev-vdW-DF2, 0.01 eV (1%) in RPBE.", "In 97 random steps of this kind, searched with one potential, a second search with twice the tries found a path more than 0.1 eV lower, or one with no barrier, in 16, where barriers averaged 0.9 eV. Three slower ones hadn't ended, and neither search can find a mechanism that wasn't among its routes.", "On our structures, mostly of non-metals, VASP's single points repeated 133 of r²SCAN+rVV10's barriers to 0.008 eV on average (1% of their mean size), and 159 reaction energies to 0.012 eV (1%). A finer k-mesh moved such values by under 0.01 eV on average (under 1%), and by 0.17 eV at most.", "Energies are electronic ones, extrapolated to no smearing, with no zero-point, thermal or entropy terms and no spin–orbit coupling. They hold for this slab and coverage, and the slab's size wasn't varied for this case."], "reacting_bonds": {"site_and_mechanism": "from neighbouring sites", "bonds_to_form": ["H66–Cl65"], "bonds_free_to_break_or_stay": ["H66–Ru50", "H66–Ru51", "H66–Ru55", "Cl65–Ru53", "Cl65–Ru56", "Cl65–Ru57"]}, "outcome": "One saddle was found on the path. The path's largest rise is from the surface before the step to the products apart.", "values": [{"quantity": "barrier", "definition": "The energy of the saddle less that of the surface before the step. The path itself starts 0.09 eV above the latter, and no barrier between those two was calculated.", "eV": {"r²SCAN+rVV10": 2.17, "rev-vdW-DF2": 1.99, "RPBE": 1.79}, "agreement": "The slab's 2 methods with dispersion span 0.18 eV, or 8% of r²SCAN+rVV10's value.", "zero_point_term_to_add_eV": {"r²SCAN+rVV10": -0.03}}, {"quantity": "reverse barrier", "definition": "The energy of the saddle less that of the path's end.", "eV": {"r²SCAN+rVV10": 0.01, "rev-vdW-DF2": 0.0, "RPBE": 0.01}, "agreement": "The slab's 2 methods with dispersion span 0.01 eV.", "zero_point_term_to_add_eV": {"r²SCAN+rVV10": -0.04}}, {"quantity": "largest rise", "definition": "Each method's own largest rise from one state to a later one, between the reactants and the products, among the states that it calculated. In r²SCAN+rVV10 it's from the surface before the step to the products apart.", "eV": {"r²SCAN+rVV10": 2.62, "rev-vdW-DF2": 2.34, "RPBE": 1.79}, "agreement": "The slab's 2 methods with dispersion span 0.28 eV, or 11% of r²SCAN+rVV10's value.", "zero_point_term_to_add_eV": {"r²SCAN+rVV10": -0.02}}, {"quantity": "reaction energy", "definition": "The energy of the products apart less that of the surface before the step. It's negative where the step releases energy. The surface after was relaxed from this path's end, and may not be in its lowest form.", "eV": {"r²SCAN+rVV10": 2.62, "rev-vdW-DF2": 2.34, "RPBE": 1.63}, "agreement": "The slab's 2 methods with dispersion agree on the sign, and span 0.28 eV, or 11% of r²SCAN+rVV10's value. RPBE, without dispersion, has the same sign as r²SCAN+rVV10.", "zero_point_term_to_add_eV": {"r²SCAN+rVV10": -0.02}}, {"quantity": "reaction energy before anything leaves", "definition": "The energy of the path's end less that of the surface before the step.", "eV": {"r²SCAN+rVV10": 2.16, "rev-vdW-DF2": 1.99, "RPBE": 1.77}, "agreement": "The slab's 2 methods with dispersion agree on the sign, and span 0.17 eV, or 8% of r²SCAN+rVV10's value. RPBE, without dispersion, has the same sign as r²SCAN+rVV10.", "zero_point_term_to_add_eV": {"r²SCAN+rVV10": 0.01}}, {"quantity": "desorption energy of what leaves", "definition": "The energy of the products apart less that of the path's end. It includes the surface's relaxation afterwards, and no barrier to it was searched for.", "eV": {"r²SCAN+rVV10": 0.46, "rev-vdW-DF2": 0.35, "RPBE": -0.14}, "agreement": "The slab's 2 methods with dispersion agree on the sign, and span 0.11 eV, or 24% of r²SCAN+rVV10's value. RPBE, without dispersion, has the opposite sign to r²SCAN+rVV10.", "zero_point_term_to_add_eV": {"r²SCAN+rVV10": -0.03}}], "rate_constants": {"about": "log₁₀ of rates in s⁻¹ over one saddle at one site, by harmonic transition-state theory. Each takes its method's energies, and r²SCAN+rVV10's quantum vibrations of the atoms that the zero-point terms cover, with those under 50 cm⁻¹ raised to that. The spread is that of the methods with dispersion. It isn't the whole error, since tunnelling, other paths, anharmonic motion and the other atoms' entropy are left out. None is given where a barrier is too low for the theory, or from a molecule that the method binds by under 3kT. They haven't been checked against measurements, and aren't rates of growth or etching.", "tables": [{"of": "From the surface before the step over the saddle. The products lie above this saddle, so the whole step can be far slower.", "rates": [{"celsius": 100, "log10_per_second": {"r²SCAN+rVV10": -14.8, "rev-vdW-DF2": -12.5, "RPBE": -9.7}, "spread_in_decades": 2.3}, {"celsius": 200, "log10_per_second": {"r²SCAN+rVV10": -8.6, "rev-vdW-DF2": -6.7, "RPBE": -4.5}, "spread_in_decades": 1.9}, {"celsius": 300, "log10_per_second": {"r²SCAN+rVV10": -4.5, "rev-vdW-DF2": -2.9, "RPBE": -1.2}, "spread_in_decades": 1.6}, {"celsius": 400, "log10_per_second": {"r²SCAN+rVV10": -1.6, "rev-vdW-DF2": -0.3, "RPBE": 1.2}, "spread_in_decades": 1.3}]}]}, "notes": ["A separate search over sites and conformers found no product of this equation alone that lies more than 0.05 eV below this path's."], "states": {"about": "All of these are r²SCAN+rVV10's, unless a key names another method. An atom's number is its place in the cell, and a bonded neighbour is any atom within about 1.3 times the sum of the covalent radii, which at a saddle can be a mere contact. Energies count from the surface before the step, with any arriving gas far away. An imaginary wavenumber is from DFT's curvature along a direction that the optimiser's model gave, so its size is a lower limit. Stiff vibrations are the harmonic ones above 1300 cm⁻¹, of the atoms around the reacting bonds alone. Where a molecule has no bound empty level, its LUMO is a state of its box. A d band's centre is taken from 10 eV below the Fermi level to 5 eV above. The dipole is the whole cell's, and is positive where its positive end is on top.", "in_order": [{"state": "the surface before the step", "is": "a minimum", "energy_eV": 0.0, "lengths_Å": {"H66–Cl65": 4.75, "H66–Ru50": 1.89, "H66–Ru51": 1.91, "H66–Ru55": 1.9, "Cl65–Ru53": 2.48, "Cl65–Ru56": 2.47, "Cl65–Ru57": 2.47}, "bonded_neighbours_Å": {"Ru50": "H66 1.89, 9 Ru at 2.59 to 2.72", "Ru51": "H66 1.91, 9 Ru at 2.57 to 2.74", "Ru53": "Cl65 2.48, 9 Ru at 2.58 to 2.73", "Ru55": "H66 1.90, 9 Ru at 2.57 to 2.74", "Ru56": "Cl65 2.47, 9 Ru at 2.58 to 2.73", "Ru57": "Cl65 2.47, 9 Ru at 2.59 to 2.73", "Cl65": "Ru56 2.47, Ru57 2.47, Ru53 2.48", "H66": "Ru50 1.89, Ru55 1.90, Ru51 1.91"}, "bader_charges_e": {"Ru50": 0.03, "Ru51": 0.03, "Ru53": 0.08, "Ru55": 0.03, "Ru56": 0.09, "Ru57": 0.08, "Cl65": -0.48, "H66": -0.29}, "work_function_eV": 5.08, "d_band_centres_from_the_fermi_level_eV": {"Ru50": -1.74, "Ru51": -1.74, "Ru53": -1.76, "Ru55": -1.74, "Ru56": -1.77, "Ru57": -1.76}, "dipole_e_Å": 0.05}, {"state": "the path's start", "is": "a minimum", "energy_eV": 0.09, "lengths_Å": {"H66–Cl65": 3.34, "H66–Ru50": 3.27, "H66–Ru51": 1.89, "H66–Ru55": 1.88, "Cl65–Ru53": 2.46, "Cl65–Ru56": 2.48, "Cl65–Ru57": 2.46}, "other_bonds_since_the_reactants": "Ru56–H66 formed"}, {"state": "the saddle", "is": "a saddle", "energy_eV": 2.17, "lengths_Å": {"H66–Cl65": 1.33, "H66–Ru50": 3.82, "H66–Ru51": 2.75, "H66–Ru55": 2.71, "Cl65–Ru53": 3.96, "Cl65–Ru56": 2.59, "Cl65–Ru57": 3.94}, "angles_deg": {"Ru50–H66–Cl65": 162, "Ru51–H66–Cl65": 121, "Ru55–H66–Cl65": 122, "Ru53–Cl65–H66": 117, "Ru56–Cl65–H66": 79, "Ru57–Cl65–H66": 116}, "imaginary_wavenumber_per_cm": 234, "stiff_vibrations_per_cm": [2305], "bonded_neighbours_Å": {"Ru50": "9 Ru at 2.57 to 2.71", "Ru51": "9 Ru at 2.55 to 2.74", "Ru53": "9 Ru at 2.55 to 2.72", "Ru55": "9 Ru at 2.55 to 2.74", "Ru56": "Cl65 2.59, 9 Ru at 2.60 to 2.74", "Ru57": "9 Ru at 2.56 to 2.72", "Cl65": "H66 1.33, Ru56 2.59", "H66": "Cl65 1.33"}, "bader_charges_e": {"Ru50": -0.07, "Ru51": -0.09, "Ru53": -0.06, "Ru55": -0.1, "Ru56": 0.04, "Ru57": -0.06, "Cl65": -0.32, "H66": 0.3}, "work_function_eV": 4.86, "dipole_e_Å": 0.18}, {"state": "the path's end", "is": "a minimum", "energy_eV": 2.16, "lengths_Å": {"H66–Cl65": 1.3, "H66–Ru50": 4.31, "H66–Ru51": 3.24, "H66–Ru55": 3.23, "Cl65–Ru53": 3.8, "Cl65–Ru56": 2.57, "Cl65–Ru57": 3.8}, "stiff_vibrations_per_cm": [2750], "bonded_neighbours_Å": {"Ru50": "9 Ru at 2.57 to 2.71", "Ru51": "9 Ru at 2.55 to 2.73", "Ru53": "9 Ru at 2.55 to 2.72", "Ru55": "9 Ru at 2.55 to 2.73", "Ru56": "Cl65 2.57, 9 Ru at 2.60 to 2.73", "Ru57": "9 Ru at 2.56 to 2.72", "Cl65": "H66 1.30, Ru56 2.57", "H66": "Cl65 1.30"}, "bader_charges_e": {"Ru50": -0.07, "Ru51": -0.09, "Ru53": -0.07, "Ru55": -0.09, "Ru56": 0.03, "Ru57": -0.07, "Cl65": -0.28, "H66": 0.32}, "work_function_eV": 4.67, "dipole_e_Å": 0.28}, {"state": "the surface after the step", "is": "a minimum", "bonded_neighbours_Å": {"Ru50": "9 Ru at 2.57 to 2.70", "Ru51": "9 Ru at 2.57 to 2.70", "Ru53": "9 Ru at 2.57 to 2.70", "Ru55": "9 Ru at 2.57 to 2.70", "Ru56": "9 Ru at 2.57 to 2.70", "Ru57": "9 Ru at 2.57 to 2.70"}, "bader_charges_e": {"Ru50": -0.06, "Ru51": -0.06, "Ru53": -0.06, "Ru55": -0.06, "Ru56": -0.06, "Ru57": -0.06}, "work_function_eV": 5.15, "dipole_e_Å": 0.02}, {"state": "the leaving gas", "is": "a molecule of HCl", "lengths_Å": {"H66–Cl65": 1.28}, "stiff_vibrations_per_cm": [2976], "bonded_neighbours_Å": {"Cl65": "H66 1.28", "H66": "Cl65 1.28"}, "bader_charges_e": {"Cl65": -0.29, "H66": 0.29}, "homo_lumo_gap_eV": {"r²SCAN+rVV10": 7.77}}]}, "structures": {"about": "Positions in Å of the reacting groups and the atoms that hold them, with the vacuum along +z. The slab is periodic in its plane, so two bonded atoms may be printed a cell apart. The minima and saddles are r²SCAN+rVV10's.", "the path's start": "Ru50 0.00 3.10 12.30; Ru51 -1.38 5.43 12.33; Ru53 -1.35 10.12 12.31; Ru55 1.38 5.42 12.33; Ru56 -0.01 7.80 12.35; Ru57 1.34 10.13 12.31; Cl65 0.00 9.41 14.24; H66 0.01 6.20 13.35", "the saddle": "Ru50 0.00 3.12 12.31; Ru51 -1.36 5.42 12.30; Ru53 -1.36 10.14 12.30; Ru55 1.35 5.42 12.30; Ru56 0.00 7.80 12.34; Ru57 1.36 10.14 12.30; Cl65 0.01 7.51 14.91; H66 0.03 6.24 14.52", "the path's end": "Ru50 0.00 3.13 12.30; Ru51 -1.36 5.42 12.30; Ru53 -1.36 10.15 12.30; Ru55 1.35 5.43 12.30; Ru56 0.00 7.79 12.35; Ru57 1.36 10.15 12.30; Cl65 0.00 7.75 14.91; H66 0.01 6.46 15.04"}, "run_times": ["search for the lowest product with the learned potential PET-MAD and D3(BJ), 2 runs (66 atoms): 61 to 166 s each on 16 vCPUs (AMD EPYC, Intel Xeon).", "first guesses at the step's saddles with the learned potential PET-MAD and D3(BJ), 2 runs (66 atoms): 133 to 168 s each on 16 vCPUs (Intel Xeon).", "relaxations with a learned potential, and not DFT, 2 runs (64 to 66 atoms): 5 to 31 s each on one shared H100.", "checks of the proposed structures with the learned potential PET-MAD and D3(BJ), 3 runs (66 atoms): 16 to 57 s each on 8 vCPUs (AMD EPYC, Intel Xeon).", "r²SCAN+rVV10 relaxation in our DFT code, with the learned potential PET-MAD choosing the steps, 9 runs (64 to 66 atoms): 72 to 164 s each on 16 vCPUs (AMD EPYC).", "r²SCAN+rVV10 single point in our DFT code, with a search for lower electronic states, 12 runs (64 to 66 atoms): 375 to 899 s each on 16 vCPUs (AMD EPYC, Intel Xeon).", "r²SCAN+rVV10 relaxation of a molecule in our DFT code, with the learned potential PET-MAD choosing the steps, 2 runs (2 atoms): 10 to 29 s each on 8 vCPUs (AMD EPYC, Intel Xeon).", "r²SCAN+rVV10 single point of a molecule in our DFT code, with a search for lower electronic states, 2 runs (2 atoms): 13 to 14 s each on 8 vCPUs (AMD EPYC).", "search for the step's paths with the learned potential PET-MAD and D3(BJ) (66 atoms): 3,574 s on 16 vCPUs (AMD EPYC).", "searches for saddles and their ends with a learned potential, and not DFT, 3 runs (66 atoms): 3 to 58 s each on one shared H100.", "turning groups about their bonds, with no energies: 2 s on 4 vCPUs (Intel Xeon).", "r²SCAN+rVV10 search for saddles and their ends in our DFT code, with the learned potential PET-MAD choosing the steps (66 atoms): 12,047 s on 16 vCPUs (AMD EPYC).", "rev-vdW-DF2 single point of a molecule in our DFT code, with a search for lower electronic states (2 atoms): 17 s on 8 vCPUs (Intel Xeon).", "RPBE single point of a molecule in our DFT code, with a search for lower electronic states (2 atoms): 14 s on 8 vCPUs (Intel Xeon).", "rev-vdW-DF2 single point in our DFT code, with a search for lower electronic states (66 atoms): 260 s on 16 vCPUs (AMD EPYC).", "RPBE single point in our DFT code, with a search for lower electronic states (66 atoms): 227 s on 16 vCPUs (AMD EPYC).", "rev-vdW-DF2 single points on 3 structures in our DFT code, with a search for lower electronic states (66 atoms): 727 s on 16 vCPUs (AMD EPYC).", "RPBE single points on 3 structures in our DFT code, with a search for lower electronic states (66 atoms): 770 s on 16 vCPUs (AMD EPYC).", "r²SCAN+rVV10 force constants by finite differences in our DFT code, 4 runs (64 to 66 atoms): 926 to 1,358 s each on 16 vCPUs (AMD EPYC).", "r²SCAN+rVV10 force constants by finite differences in our DFT code (2 atoms): 38 s on 8 vCPUs (Intel Xeon)."]}